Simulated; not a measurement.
{"series": "Capture at the levels of O_i in α-quartz SiO₂", "what_changes": "the charge", "about": "These values are gathered from the members' own records, and the series may have further members that aren't given here. A pair of members is compared in the methods that have both. The methods disagree on it if two put it in opposite orders, each by more than any stated margin, and it's otherwise too close to tell if one is within that margin. Signs are counted likewise. A percentage is null where the mean size is within the margin. Agreement between methods doesn't show that they're right.", "quantities": [{"quantity": "the level above the valence band, in eV", "methods_and_checks": ["DFT, in supercells of 120 to 224 sites, with the screened hybrid HSE06, r²SCAN with 1/ε∞ of exact exchange (DD-r²SCAN), the middle-range hybrid HISS and plain r²SCAN. Each has its own band edges and its own curves, along the line between the two charges' minima. A small v is a vacancy. HSE06's levels passed their lab check, missing 55 measured ones, mostly in Si, Ge and GaN, by 0.13 eV on average (10% of the gap), while HISS's and r²SCAN's failed it. HSE06's differences within a host missed by 0.14 eV, nearly their own mean size, its only three in oxides were about 0.4 eV too shallow, and no gate oxide or silicon nitride was checked."], "members": [{"member": "(+1/0)", "note": "Its own record has further notes.", "HSE06": 1.11, "DD-r²SCAN": 2.71, "HISS": 1.68}, {"member": "(0/-1)", "note": "Its own record has further notes.", "HSE06": 4.14, "DD-r²SCAN": 5.82, "HISS": 4.94, "r²SCAN": 3.09}]}, {"quantity": "the mean of the two charges' relaxation energies, in eV", "methods_and_checks": ["DFT, in supercells of 120 to 224 sites, with the screened hybrid HSE06, r²SCAN with 1/ε∞ of exact exchange (DD-r²SCAN), the middle-range hybrid HISS and plain r²SCAN. Each has its own band edges and its own curves, along the line between the two charges' minima. A small v is a vacancy. These missed their lab check: 20 in HSE06, mostly in GaN, were too large by 0.17 eV on average (53% of their mean), as an offset and not a factor, though changes within a host were good to 28%."], "members": [{"member": "(+1/0)", "note": "Its own record has further notes. HSE06's and r²SCAN's rest on an extended curve.", "HSE06": 1.78, "DD-r²SCAN": 1.99, "HISS": 1.93}, {"member": "(0/-1)", "note": "Its own record has further notes. HSE06's, DD-r²SCAN's, HISS's and r²SCAN's rest on an extended curve.", "HSE06": 4.92, "DD-r²SCAN": 5.17, "HISS": 5.4, "r²SCAN": 4.25}]}, {"quantity": "the classical barrier to capturing a hole, in eV, where the level is in the gap and the curves give one under 2.5", "methods_and_checks": ["DFT, in supercells of 120 to 224 sites, with the screened hybrid HSE06, r²SCAN with 1/ε∞ of exact exchange (DD-r²SCAN), the middle-range hybrid HISS and plain r²SCAN. Each has its own band edges and its own curves, along the line between the two charges' minima. A small v is a vacancy. These missed their lab check: half of 16 in HSE06 were 0.12 to 2.3 eV where the measured activation energy is under 0.09, so a high one doesn't show that the real capture is slow."], "members": [{"member": "(+1/0)", "note": "Its own record has further notes. HSE06's and r²SCAN's rest on an extended curve.", "HSE06": 0.05, "HISS": 0.0}, {"member": "(0/-1)", "note": "Its own record has further notes.", "HSE06": 0.09, "r²SCAN": 0.02}]}]}